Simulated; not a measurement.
{"formula": "Mg2GeSiN4", "space_group": "Pmn2_1", "property": "point defect", "of": {"defect": "Sb on Ge's site"}, "method": {"name": "HSE06 supercell at one k-point, with the atoms held where r²SCAN left them after a search in PBEsol, and corrected for its size", "program": "VASP 6.6.1, with our DFT code for the band gap and the permittivities, and pydefect 0.10.1 for the correction", "known_error": "Twenty donors' levels were 0.13 eV from measured ones on average, but the eight deeper than 0.1 eV were 0.3 off and the worst 1.2."}, "notes": ["Charges from +1 to −1 were calculated, in a supercell of 64 atoms whose images lie 9.8 Å apart. There, at one mean-value k-point, away from Γ, VASP relaxed eleven defect structures with PBEsol, and then, with r²SCAN, the best at each charge that the defect held. A relaxation stops, often at its first step in the second functional, once it is predicted to gain under 4 meV more in the first or 8 meV in the second, and that gain is counted. One that runs out of steps may have up to 50 meV left. The size correction (after Kumagai and Oba) uses a static permittivity of 7.2 to 9.1 by axis.", "Only the nearest neighbours are listed, so longer bonds may be left out.", "The remaining notes are on the crystal's structure and ground state.", "The gap in r²SCAN is typically 20 to 30% too narrow, by our tests."], "caution": "Some of these results are doubtful; see the notes after them.", "values": {"host_band_gap_eV": 3.97, "stable_charges": [1, 0, -1], "transition_levels": [{"charges": "+1/0", "above_valence_band_eV": 2.98, "below_conduction_band_eV": 0.99}, {"charges": "0/-1", "above_valence_band_eV": 3.22, "below_conduction_band_eV": 0.75}]}, "structure": {"cell": {"a": 6.137, "b": 5.701, "c": 5.083}, "sites": [["Mg", "4b", 0.2497, 0.1688, 0], ["Ge", "2a", 0, 0.3494, 0.4904], ["Si", "2a", 0, 0.657, 0.99], ["N", "2a", 0, 0.377, 0.1261], ["N", "2a", 0, 0.6393, 0.6487], ["N", "4b", 0.2395, 0.8121, 0.0858]], "relaxed_in": "r²SCAN", "starting_structure": "a calculated one from the Alexandria database"}, "ground_state": {"method": "r²SCAN", "program": "our DFT code", "energy_above_hull_meV_per_atom": 55, "magnetic_order": "none"}, "notes_on_the_results": {"notes": ["VASP then ran HSE06 on three of the defect's structures and on the perfect cell, with the atoms held. Those are the states that were stable in r²SCAN or might become so, and the hybrid hasn't tested any other charge. The valence-band top is the perfect cell's highest level, moved by r²SCAN's step from its k-point to the true top, and the gap of 4.0 eV is HSE06's by our DFT code.", "As the Fermi level rises through the gap, the defect's charge goes from +1 to 0, then −1. (+1/0) lies 2.98 eV above the valence-band top and 0.99 eV below the conduction-band bottom. (0/−1) lies 3.22 eV above the valence-band top and 0.75 eV below the conduction-band bottom.", "Counting from the valence-band top, the study from r²SCAN's energies, in the same gap, has (+1/0) at 2.89 eV; (0/−1) at 3.23 eV.", "At a charge of +1, it has 4 N at 1.96 to 2.01 Å, where Ge had 4 N at 1.84 to 1.91 Å. At a charge of 0, with one unpaired electron and 77% of the atoms' spin on two N and one Sb, it has 4 N at 2.03 to 2.13 Å, where Ge had 4 N at 1.84 to 1.91 Å. At a charge of −1, it has 4 N at 2.10 to 2.23 Å, where Ge had 4 N at 1.84 to 1.91 Å, and lies 0.4 Å off the site.", "HSE06 often makes so wide a gap too narrow, by a few tenths of an eV or, in the widest, by over 2 eV, so levels may lie further from one edge or both than is given, and one just inside the true gap may be missed."]}, "run_times": {"this_property": ["Our DFT code, r²SCAN single point (16 atoms, 54 k-points): 10 s on 4 vCPUs (Intel Xeon 6975P-C).", "Our DFT code, HSE06 single point (16 atoms, 36 k-points): 36 s on 16 vCPUs (Intel Xeon).", "Our DFT code, r²SCAN single point with band energies (16 atoms, 108 k-points, bands at 4 k-points): 10 s on 4 vCPUs (AMD EPYC 9R45).", "Our DFT code, r²SCAN DFPT Γ-point phonons, permittivity and Born charges with their ground state (16 atoms, 54 k-points, further k-points of its own for the field's response): 78 s on 4 vCPUs (AMD EPYC 9R45).", "pydefect, finite-size charge corrections, 12 runs: 2 to 3 s each on 4 vCPUs, summing to 27 s.", "Its runs, timed or not, include those on the perfect crystal, and the semilocal search for the defect's structures."]}}